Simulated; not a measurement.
{"formula": "TlHIF7", "space_group": "P-1", "property": "refractive index and optical absorption", "method": {"name": "r²SCAN with spin–orbit coupling, by independent particles, with the shift that would give HSE06's gap without the coupling, and without excitons, local fields or phonons", "program": "dft", "known_error": "In our tests it missed 15 measured gaps of compounds of Tl, Pb or Bi by 0.4 eV on average, mostly too low, and eight refractive indices were 4% too high."}, "notes": ["Each transition is smeared by 0.1 eV, which limits how well an onset is placed.", "Local fields would lower the index and the absorption most for light polarised perpendicular to its layers. In our tests on four layered semiconductors, that index less the one within the layers was 0.2 to 0.6 too high, so a large birefringence may be half the real one, and a small one many times too small or of the wrong sign.", "The remaining notes are on the crystal's structure and ground state.", "The gap of a halide in r²SCAN is typically 25 to 35% too narrow, by our tests.", "With spin–orbit coupling a gap in r²SCAN is usually too narrow, so it needn't be nearer the real one than the gap without."], "values": {"refractive_index_at_long_wavelengths": 1.67, "electronic_permittivity": 2.8, "refractive_index_at_589_nm": 1.7, "refractive_index_at_589_nm_by_polarisation": {"at 52° from c": 1.65, "at 31° from a": 1.71, "at 18° from b": 1.74}, "birefringence_at_long_wavelengths": 0.09, "birefringence_at_589_nm": 0.097, "abbe_number": 34, "onset_of_direct_absorption_at_1_per_μm_eV": 5.45, "onset_above_band_gap_eV": 0.02, "onset_of_direct_absorption_at_10_per_μm_eV": 5.61, "direct_absorption_at_589_nm_per_μm": 0, "efficiency_of_an_ideal_solar_cell_0.5_μm_thick_by_direct_absorption_percent": 0.0}, "structure": {"cell": {"a": 5.117, "b": 7.998, "c": 8.226, "alpha": 109.55, "beta": 104.88, "gamma": 92.29}, "sites": [["Tl", "2i", 0.1761, 0.3355, 0.2499], ["H", "2i", 0.1865, 0.7099, 0.5529], ["I", "2i", 0.3107, 0.1507, 0.745], ["F", "2i", 0.0525, 0.835, 0.5312], ["F", "2i", 0.117, 0.34, 0.8517], ["F", "2i", 0.2208, 0.0333, 0.8986], ["F", "2i", 0.2796, 0.6063, 0.5815], ["F", "2i", 0.3983, 0.9943, 0.2882], ["F", "2i", 0.4225, 0.7256, 0.0392], ["F", "2i", 0.4946, 0.3154, 0.672]], "relaxed_in": "r²SCAN", "starting_structure": "a guess, made by putting other elements into another crystal's structure, and relaxing or resizing it with learned potentials"}, "ground_state": {"method": "r²SCAN", "program": "dft", "energy_above_hull_meV_per_atom": 0, "magnetic_order": "none"}, "notes_on_the_results": {"notes": ["Every transition is moved up by 0.75 eV, which without the coupling would make the least direct gap 5.81 eV, as in HSE06. The coupling narrows r²SCAN's least direct gap by 0.39 eV, to 4.67 eV, which the shift makes 5.43 eV. It narrows r²SCAN's band gap by 0.29 eV, and the same change turns the 5.71 eV in HSE06 into 5.42 eV.", "The polarisations' onsets lie close together: their spread, from where one reaches 1 per μm to where all do, is 0.05 eV.", "Up to 12 eV, the mean ε₂, smoothed by 0.1 eV, has peaks of 3.3 at 7.3 eV, 3.7 at 8.7 eV and 3.7 at 9.4 eV.", "Without the coupling, by the same functional and shift, absorption would reach 1 per μm at 5.81 eV, which is 0.10 eV above its band gap of 5.71 eV; the index at 589 nm would be 1.69; the Abbe number would be 35.7; a film's efficiency would be 0.0%."]}, "run_times": {"this_property": ["r²SCAN single point (20 atoms, 45 k-points): 17 s on 4 vCPUs (Intel Xeon).", "r²SCAN single point (20 atoms, 144 k-points): 12 s on 16 vCPUs (AMD EPYC).", "HSE06 single point with band energies (20 atoms, 20 k-points, bands at 8 k-points): 22 s on 16 vCPUs (AMD EPYC).", "r²SCAN+SOC single point with band energies (20 atoms, 45 k-points, with a search for the band edges over many further k-points): 16 s on 16 vCPUs (AMD EPYC).", "r²SCAN+SOC single point with independent-particle optics (20 atoms, 72 k-points, 576-point k-mesh for the optics, 288 bands): 7.4 min on 16 vCPUs (AMD EPYC).", "r²SCAN single point with independent-particle optics, 2 runs (20 atoms, 144 bands): 20 s (60 k-points, 30-point k-mesh for the optics, k·p interpolation between the k-points) and 55 s (72 k-points, 576-point k-mesh for the optics) on 16 vCPUs (AMD EPYC).", "Together these used 2.5 vCPU-hours."]}}